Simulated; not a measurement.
{"material": "P", "space_group": "R-3m (166)", "method": "Plane-wave PAW DFT in our DFT code, on a perfect, fully ordered crystal, which may really be disordered, or stable only at another pressure or temperature. The main method, r²SCAN, relaxed it at 0 K within its space group, and searched its primitive cell for a lower electronic or magnetic state. Its Fermi surface is in r²SCAN, PBEsol, LAK (the meta-GGA of Lebeda, Aschebrock and Kümmel) and HSE06, all from that structure and any moments, with no further search. Spin–orbit coupling is left out unless it's named. The interpolated bands were cut into sheets at a row of energies, for a thermal mean at 295 K, and Chambers's formula was summed over the electrons' semiclassical orbits on them, without magnetic breakdown. Except in any section on phonons, the scattering isn't calculated. Every state is assumed to have either the same mean free path λ or the same relaxation time, whose size then cancels from the weak-field Hall coefficient.", "definitions": "The Hall tensor R is that of E = (R B) × J, and is negative for electrons. Its mean is a third of its trace. The Hall density is 1/|eR|, from that mean, and counts the carriers only for a single round pocket. ρλ is the resistivity times an equal path, and its mean is that of the mean conductivity. The Hall mobility is the size of the mean R over the mean resistivity, so in an anisotropic metal it mixes directions. It's left out where the anisotropy is extreme, or puts it above the mobility for every choice of axes. The ballistic conductance is per area of the named plane. x lies along a, y in the plane of a and b, and z at right angles to both.", "tests": "Our tests, as shares of a Hall tensor's largest component (or of 0.5e-10 m³/C, if that is more), for assumed scattering: in the main method, finer meshes and sheets moved about 4,000 metals' tensors at 0 K by a median 0.3%, about one in 100 by over 10%, and the worst by 56%. Our own sum over the triangles stands in for the orbits where the usual sheets failed, where ρλ differs over tenfold between directions, or where the tensors at 0 and 295 K lie very far apart. In PBEsol, VASP with BoltzTraP2 repeated 131 cells of up to 8 atoms within a median 2.5% for equal paths and 5% for equal times, though a tenth were over about 20% off, and the worst 73%. The finer settings moved the mean transverse magnetoresistance at 100 T nm by a median 0.3% of itself and up to 20%, where it's over 0.001%. HSE06's k-mesh is twice as coarse as the others', and neither it nor the phonons' meshes were tested.", "lab_check": "Our Hall coefficients missed their lab check, which was fixed beforehand for equal paths. In 16 nonmagnetic elements at room temperature, the main method's differed from the measured ones by a median 59%, and had the wrong sign in 5 of the 14 that aren't near zero. For equal times they differed by 41%, with one of those signs wrong and another value near zero, and with the phonons' own scattering by 24% (in 15), with none wrong. Most of the measurements were taken at second hand, and one doubtful one was left out.", "series": ["Elemental metals: Hall coefficients"], "doubts": ["Dispersion may matter to its structure, and was left out, so any weakly bound layers or chains may lie too far apart.", "Some of these results are doubtful; see the notes after them."], "with_the_phonons'_scattering": {"method": "The linearised Boltzmann equation was solved at 295 K, at each functional's own 0 K lattice and without spin–orbit coupling, with harmonic phonons and their couplings from density-functional perturbation theory. It leaves out thermal expansion, anharmonicity, defects and all other scattering. The mean free path is ρλ over the resistivity, averaged over three axes.", "by_method": {"r²SCAN": {"Hall_coefficient_1e-10_m3_C": {"field along a": 52.3, "field along c": 5.24, "mean": 36.6}, "resistivity_uohm_cm": {"along a": 38.9, "along c": 42.8, "mean": 40.2}, "mean_free_path_nm": 9.8, "Hall_mobility_cm2_V_s": 91.0, "cell_lengths_A": [3.466, 3.466, 9.285]}, "PBEsol": {"Hall_coefficient_1e-10_m3_C": {"field along a": 12.9, "field along c": -0.293, "mean": 8.48}, "resistivity_uohm_cm": {"along a": 24.0, "along c": 32.7, "mean": 26.3}, "mean_free_path_nm": 7.96, "Hall_mobility_cm2_V_s": 32.0, "cell_lengths_A": [3.442, 3.442, 8.801]}, "RPBE": {"Hall_coefficient_1e-10_m3_C": {"field along a": 27.6, "field along c": 12.1, "mean": 22.5}, "resistivity_uohm_cm": {"along a": 52.2, "along c": 48.1, "mean": 50.8}, "mean_free_path_nm": 7.58, "Hall_mobility_cm2_V_s": 44.0, "cell_lengths_A": [3.496, 3.496, 9.516]}}, "the_resistivity's_lab_check": "This method passed its lab check on elemental metals. At room temperature the main method differed from the measured phonon-limited resistivities of 7 nonmagnetic cubic metals by 8% on average (6 too low), and gave no value for one hexagonal one. In the one magnet, whose scattering by spins it leaves out, it was 55% too low. It differed from less certain values for Ru by 13% on average (all too low)."}, "Hall_coefficient_at_295_K_for_assumed_scattering_1e-10_m3_C": {"r²SCAN": {"equal_mean_free_paths": {"field along a": -1.29, "field along c": -10.4, "mean": -4.33}, "equal_relaxation_times": {"field along a": 25.3, "field along c": 6.96, "mean": 19.2}}, "PBEsol": {"equal_mean_free_paths": {"field along a": -5.79, "field along c": -11.4, "mean": -7.65}, "equal_relaxation_times": {"field along a": 15.0, "field along c": 2.37, "mean": 10.8}}, "LAK": {"equal_mean_free_paths": {"field along a": 27.5, "field along c": -7.58, "mean": 15.8}, "equal_relaxation_times": {"field along a": 40.8, "field along c": 10.0, "mean": 30.5}}, "HSE06": {"equal_mean_free_paths": {"field along a": -3.93, "field along c": -4.02, "mean": -3.96}, "equal_relaxation_times": {"field along a": 34.9, "field along c": 19.6, "mean": 29.8}}}, "its_mean_for_equal_paths": {"sign": "The methods disagree on its sign.", "range_across_methods_1e-10_m3_C": 23.4, "as_percent_of_their_mean_size": 300.0, "equal_times_give_the_opposite_sign_in": ["r²SCAN", "PBEsol", "HSE06"]}, "from_that_mean": {"LAK": {"sign": "as of holes", "Hall_density_1e22_per_cm3": 0.395, "Hall_density_per_atom": 0.0635, "Hall_mobility_for_each_nm_of_path_cm2_V_s": 2.91}}, "by_band_in_r²SCAN_for_equal_paths": {"about": "The bands near the Fermi level, upwards in energy, but for those with next to no part. Two that a screw axis sticks together on a face of the zone count as one.", "bands": [{"percent_of_the_conductivity": 48.4, "part_of_the_mean_Hall_coefficient_1e-10_m3_C": 16.5}, {"percent_of_the_conductivity": 51.4, "part_of_the_mean_Hall_coefficient_1e-10_m3_C": -20.4}, {"percent_of_the_conductivity": 0.2, "part_of_the_mean_Hall_coefficient_1e-10_m3_C": -0.494}]}, "magnetoresistance": {"about": "The rise of the resistivity in a field, in % and to no finer than 0.001, for equal paths. It depends only on the field times the path. A mean is over fields and currents along x, y and z. These values have no lab check.", "transverse_mean": {"r²SCAN": {"100 T nm": 4.2, "1000 T nm": 120.0}, "PBEsol": {"100 T nm": 4.8, "1000 T nm": 130.0}, "LAK": {"100 T nm": 3.1, "1000 T nm": 91.0}, "HSE06": {"100 T nm": 4.6, "1000 T nm": 140.0}}, "longitudinal_mean": {"r²SCAN": {"100 T nm": 1.9, "1000 T nm": 38.0}, "PBEsol": {"100 T nm": 2.3, "1000 T nm": 40.0}, "LAK": {"100 T nm": 1.4, "1000 T nm": 33.0}, "HSE06": {"100 T nm": 1.9, "1000 T nm": 40.0}}, "in_r²SCAN_at_100_T_nm": {"field along x": {"current along x": 1.9, "current along y": 4.3, "current along z": 3.8}, "field along y": {"current along x": 4.3, "current along y": 2.0, "current along z": 3.8}, "field along z": {"current along x": 4.4, "current along y": 4.4, "current along z": 1.8}}}, "Fermi_surface": {"r²SCAN": {"rho_lambda_1e-16_ohm_m2": {"along a": 36.2, "along c": 46.6, "mean": 39.1}, "mean_speed_1e5_m_s": 7.83, "ballistic_conductance_1e15_S_m2": {"(0001)": 0.175, "(10-10)": 0.198, "(11-20)": 0.202, "(10-11)": 0.201}}, "PBEsol": {"rho_lambda_1e-16_ohm_m2": {"along a": 28.6, "along c": 31.6, "mean": 29.5}, "mean_speed_1e5_m_s": 7.07, "ballistic_conductance_1e15_S_m2": {"(0001)": 0.243, "(10-10)": 0.256, "(11-20)": 0.26, "(10-11)": 0.259}}, "LAK": {"rho_lambda_1e-16_ohm_m2": {"along a": 47.2, "along c": 77.6, "mean": 54.3}, "mean_speed_1e5_m_s": 8.87, "ballistic_conductance_1e15_S_m2": {"(0001)": 0.116, "(10-10)": 0.149, "(11-20)": 0.152, "(10-11)": 0.149}}, "HSE06": {"rho_lambda_1e-16_ohm_m2": {"along a": 46.2, "along c": 61.8, "mean": 50.4}, "mean_speed_1e5_m_s": 8.15, "ballistic_conductance_1e15_S_m2": {"(0001)": 0.133, "(10-10)": 0.154, "(11-20)": 0.158, "(10-11)": 0.156}}}, "at_0_K": {"Hall_coefficient_1e-10_m3_C": {"r²SCAN": {"equal_mean_free_paths": {"field along a": -6.09, "field along c": -16.5, "mean": -9.57}, "equal_relaxation_times": {"field along a": 25.7, "field along c": 7.31, "mean": 19.5}}, "LAK": {"equal_mean_free_paths": {"field along a": 30.6, "field along c": -6.71, "mean": 18.2}, "equal_relaxation_times": {"field along a": 41.6, "field along c": 10.2, "mean": 31.1}}, "HSE06": {"equal_mean_free_paths": {"field along a": -0.433, "field along c": -1.45, "mean": -0.772}, "equal_relaxation_times": {"field along a": 35.1, "field along c": 20.5, "mean": 30.2}}}, "largest_change_of_a_component_with_finer_meshes_and_sheets_in_r²SCAN": {"equal_mean_free_paths": {"1e-10_m3_C": 0.038, "percent_of_the_largest_component": 0.2}, "equal_relaxation_times": {"1e-10_m3_C": 0.036, "percent_of_the_largest_component": 0.1}}}, "copper_calculated_likewise": {"Hall_coefficient_at_295_K_1e-10_m3_C": {"with_the_phonons'_scattering": {"r²SCAN": -0.399, "PBEsol": -0.389, "RPBE": -0.477}, "equal_mean_free_paths": {"r²SCAN": -0.357, "PBEsol": -0.358, "LAK": -0.35, "HSE06": -0.375}, "equal_relaxation_times": {"r²SCAN": -0.452, "PBEsol": -0.453, "LAK": -0.444, "HSE06": -0.472}}, "transverse_magnetoresistance_at_100_T_nm_percent": {"r²SCAN": 0.027, "PBEsol": 0.027, "LAK": 0.027, "HSE06": 0.028}}, "structure_in_r²SCAN": {"conventional_cell": {"lengths_A": [3.4656, 3.4656, 9.2852], "angles_deg": [90.0, 90.0, 120.0]}, "primitive_vectors_A": [[1.7328, 1.0004, 3.0951], [-1.7328, 1.0004, 3.0951], [0.0, -2.0009, 3.0951]], "fractional_sites": [["P", 0.2279, 0.2279, 0.2279], ["P", 0.7721, 0.7721, 0.7721]]}, "notes_on_the_results": {"doubts": ["The mean Hall coefficient's sign depends on the scattering: r²SCAN's for equal paths is the opposite of that for equal times and the phonons' own scattering in r²SCAN, PBEsol and RPBE, and so may be wrong.", "In r²SCAN its bands' parts of the mean Hall coefficient for equal paths nearly cancel, so unequal scattering could change even its sign."]}, "run_times": ["r²SCAN relaxation of the crystal, with a search for lower electronic states, in our DFT code (2 atoms): 47 s on 32 vCPUs (Intel Xeon).", "r²SCAN Fermi sheets at 295 K, with their orbits in a magnetic field, in our DFT code (2 atoms): 187 s on 16 vCPUs (Intel Xeon).", "r²SCAN Fermi sheets at 0 K, with their orbits in a magnetic field, in our DFT code, 2 runs (2 atoms): 10 to 25 s each on 16 vCPUs (AMD EPYC, Intel Xeon).", "PBEsol Fermi sheets at 295 K, with their orbits in a magnetic field, in our DFT code (2 atoms): 337 s on 16 vCPUs (Intel Xeon).", "LAK Fermi sheets at 295 K, with their orbits in a magnetic field, in our DFT code (2 atoms): 66 s on 16 vCPUs (Intel Xeon).", "LAK Fermi sheets at 0 K, with their orbits in a magnetic field, in our DFT code (2 atoms): 14 s on 16 vCPUs (AMD EPYC).", "HSE06 Fermi sheets at 295 K, with their orbits in a magnetic field, in our DFT code (2 atoms): 98 s on 16 vCPUs (AMD EPYC).", "HSE06 Fermi sheets at 0 K, with their orbits in a magnetic field, in our DFT code (2 atoms): 13 s on 16 vCPUs (AMD EPYC).", "r²SCAN phonons and their Hall coefficient, in our DFT code (2 atoms): 621 s on 32 vCPUs (Intel Xeon).", "PBEsol relaxation of the crystal, with a search for lower electronic states, in our DFT code (2 atoms): 27 s on 32 vCPUs (Intel Xeon).", "PBEsol phonons and their Hall coefficient, in our DFT code (2 atoms): 291 s on 32 vCPUs (Intel Xeon).", "RPBE relaxation of the crystal, with a search for lower electronic states, in our DFT code (2 atoms): 22 s on 32 vCPUs (Intel Xeon).", "RPBE phonons and their Hall coefficient, in our DFT code (2 atoms): 1,314 s on 32 vCPUs (Intel Xeon)."]}